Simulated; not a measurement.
{"property": "capture of carriers at a defect's level", "host": "silicon", "formula": "Si", "space_group": "Fd-3m", "defect": "Al on a site of Si next to N on a site of Si", "symbol": "Al_Si–N_Si", "level": "(0/-1)", "series": ["Capture at the levels of Al_Si–N_Si in silicon", "Capture at the (0/-1) level of Al_Si in silicon, alone and with a neighbouring defect", "Capture at the (0/-1) level of N_Si in silicon, alone and with a neighbouring defect"], "method": "Every value is calculated by DFT, and not measured, in our plane-wave PAW DFT code. Each is under its method's name: the screened hybrid HSE06; DD-r²SCAN, which is r²SCAN with a share of 1/ε∞ = 0.089 of unscreened exact exchange; the middle-range hybrid HISS; or plain r²SCAN, whose gap is too narrow. The cell has 216 sites, on r²SCAN's lattice, with a shifted 2×2×2 k-mesh and smooth cutoffs centred on 480 eV (HSE06 and HISS) and 510 eV (DD-r²SCAN and r²SCAN). Each charge's start came from a search of many sites, shapes and spins in r²SCAN and HSE06, on an earlier build. HSE06 relaxed those starts. To find two states that a downhill path joins, one charge's structure is then given the other charge and relaxed. Each method relaxed both states at those spins, and followed each along the line through the minima, with closed shells kept unpolarised. Lower electronic states were searched for at both minima's structures, and not at the other points. The points take a looser SCF tolerance than the default, which moved a test's energy by under 0.2 meV. Where the carrier leaves its orbital on the defect, the difference of the two curves is extended as a straight line. Levels have Kumagai and Oba's correction (Phys. Rev. B 89, 195205), and count from that method's own band edges. Cross-sections follow Alkauskas, Yan and Van de Walle (Phys. Rev. B 90, 075202), on each method's anharmonic curves. All take HSE06's electron–phonon coupling with the bands within 26 meV of the edge, uncorrected for the cell's charge, and a point charge's Sommerfeld factor at HSE06's harmonic mean mass. That analysis is by our own code. There is no spin–orbit coupling, dispersion term, vibrational entropy or narrowing of the gap by vibrations.", "lab_check": {"result": "This kind missed most of the marks that were set before it was compared with measurements. Only its levels passed. The figures are HSE06's, mostly for Si, Ge and GaN, and no gate oxide or silicon nitride was checked.", "levels": "Passed in HSE06 and DD-r²SCAN, and missed in the other two. 55 of 57 were found, and missed by 0.13 eV on average (10% of the gap), and by up to 0.67. DD-r²SCAN's missed by 0.13, HISS's by 0.18 and r²SCAN's by 0.28. Differences within a host missed by 0.14 eV, which is 90% of their mean size, though those over 0.2 eV had the right sign in 93% of pairs. The only three in oxides (Ga₂O₃ and ZnO) were all about 0.4 eV too shallow (34 to 71% of their depth). HSE06's gaps of GaN and AlN are 8% too narrow, and the other hybrids' 5 to 16% too wide. Oxides' gaps may be further off.", "relaxation_energies": "Missed. 20 were too large by 0.17 eV on average (53% of the measured mean), as an offset and not a factor, and the other hybrids' were larger still. In GaN about 0.07 eV of that comes from how the measured ones are defined. Changes within a host were good to 28%, and those over 0.1 eV had the right sign in 96% of pairs. Ten phonon energies were 37% too low, largely as they leave out the ions beyond the cell.", "light": "Missed. All 16 energies were too low, by 0.45 eV on average (17%; DD-r²SCAN's missed by 12% and HISS's by 11%) and by up to 1.3 in ZnO, though changes over 0.2 eV within a host all had the right sign. Ten widths in GaN were within 11% on average, but their order was unreliable.", "cross_sections": "Missed badly. 30 of 44 got a value. The 16 that release under three times their relaxation energy were off by a median factor of 10, and by up to 10⁵. The other 14 were off by a median factor of about 6,000, and by up to 10¹⁰ or more, nearly all too low, as were all 7 at attractive centres.", "barriers": "Missed. The cross-sections' own had a value for only 11, which missed by 0.02 eV on average, or as much as their size. Of the 16 classical barriers on the curves, 8 were under 0.1 eV, and the rest were 0.12 to 2.3 eV. So a high barrier or a small cross-section here doesn't show that the real capture is slow."}, "known_error": "A random sample, of 69 levels of 25 defects, was repeated in HSE06 in a cell about twice as large, at one k-point. In gaps over 2 eV the levels moved by 0.3% of the gap on average, the relaxation energies by 1.5% of their mean and the barriers by 5% of theirs. In narrower gaps those were 1.3%, 7% and 27%, the last mostly in a few cases. Cross-sections typically moved under twofold, but at worst by over 10⁵ (in Ge). By the later, fuller set of those repeats, about one in nine distances between the minima, and one in seven Huang–Rhys factors, moved by 10% or more. Searching 26 crossings in all coordinates changed their barriers by about 20% of their mean, and lowered 5 by over 0.1 eV. In a small cell, VASP's HSE06 repeated 172 sums of the two relaxation energies to 0.3% of their mean in the wider gaps, and to 0.5% in the narrower. In one more it ended in another electronic state, and was 55% higher. A barrier that rests on an extended curve is rough. Searching 61 defects again, with three times the random moves, found a lower state at 7 of their 183 stable charges (4%).", "definitions": "Q is the mass-weighted distance along the straight line from the higher charge's minimum (x = 0) to the lower's (x = 1). A charge's relaxation energy is its energy at the other's structure above its own minimum. Its phonon energy is from the cell's curvature along Q about that minimum, and its Huang–Rhys factor counts the phonons in its relaxation. A barrier on the curves is the least classical energy at which the two states meet, with the carrier at its band's edge. Tunnelling or a crossing off the line can make a real activation energy far lower, and a repulsive centre's field adds to it. Marcus's is (released − λ)²/4λ, for the mean relaxation energy λ, where the two are within twofold. A capture is inverted if it releases more than the final charge's relaxation energy. Light's energies are vertical ones, between the level and that band's edge. They're given where they lie in the gap and both charges keep the carrier on the defect, and don't show that it glows. A width is at half height, for a Gaussian. It takes one vibration along the line for all those in the cell, and so is narrower than they would give wherever soft and stiff ones both take part. A cross-section is for direct capture by many phonons alone, into one final structure, and is the coefficient over √(3kT/m), with the density-of-states mass. It leaves out capture through excited or hydrogen-like states, other vibrations, Auger capture and light, so a real one can be far larger. The carrier is taken to be in its band, though many oxides trap holes by themselves. A host's atom between the sites, with an empty site beside it, has sometimes just swung aside by about 1 Å, with its bonds whole. A small v is a vacancy.", "notes_with_values_in_HSE06_unless_they_name_another_method": ["Some of these results are doubtful; see the notes after them."], "band_gap_eV": {"HSE06": 1.14, "DD-r²SCAN": 1.15, "HISS": 1.42, "r²SCAN": 0.77}, "level_above_valence_band_eV": {"HSE06": 1.08, "DD-r²SCAN": 0.93, "HISS": 1.18, "r²SCAN": 0.73}, "distance_between_the_minima_u½Å": {"HSE06": 4.55, "DD-r²SCAN": 4.58, "HISS": 4.87, "r²SCAN": 4.45}, "longest_move_of_an_atom_Å": {"HSE06": 0.58, "DD-r²SCAN": 0.59, "HISS": 0.61, "r²SCAN": 0.57}, "states": [{"charge": 0, "net_spin_μB": 0, "structure_in_HSE06": "One N lies on a 4-fold site of Si, with 3 Si at 1.96 Å and 1 Al at 2.12 Å. One Al lies 0.39 Å from a 4-fold site of Si, with 1 N at 2.12 Å and 3 Si at 2.47 Å. Those two atoms are 2.12 Å apart.", "relaxation_energy_eV": {"HSE06": 0.75, "DD-r²SCAN": 0.68, "HISS": 0.78, "r²SCAN": 0.61}, "phonon_energy_meV": {"HSE06": 43, "DD-r²SCAN": 42, "HISS": 45, "r²SCAN": 41}, "Huang_Rhys_factor": {"HSE06": 17.0, "DD-r²SCAN": 16.0, "HISS": 17.0, "r²SCAN": 15.0}}, {"charge": -1, "net_spin_μB": 1, "structure_in_HSE06": "One N lies 0.56 Å from a 4-fold site of Si, with 2 Si at 1.79 Å and 1 Al at 1.94 Å. One Al lies 0.48 Å from a 4-fold site of Si, with 1 N at 1.94 Å and 5 Si at 2.46 to 3.16 Å. Those two atoms are 1.94 Å apart.", "relaxation_energy_eV": {"HSE06": 0.14, "DD-r²SCAN": 0.23, "HISS": 0.37, "r²SCAN": 0.15}, "phonon_energy_meV": {"HSE06": 19, "DD-r²SCAN": 20, "HISS": 22, "r²SCAN": 19}, "Huang_Rhys_factor": {"HSE06": 7.6, "DD-r²SCAN": 11.0, "HISS": 17.0, "r²SCAN": 7.7}}], "electron_capture": {"reaction": "Al_Si–N_Si(0) + e⁻ → Al_Si–N_Si(-1)", "centre": "neutral", "energy_released_eV": {"HSE06": 0.06, "DD-r²SCAN": 0.22, "HISS": 0.24, "r²SCAN": 0.04}, "barrier_rests_on_an_extended_curve_in": "DD-r²SCAN", "barrier_on_the_curves_eV": {"HSE06": 0.12, "DD-r²SCAN": 0.09, "HISS": 0.17, "r²SCAN": 0.15}, "absorbed_light_that_frees_the_carrier_eV": {"HSE06": 0.82, "DD-r²SCAN": 0.9, "HISS": 1.02, "r²SCAN": 0.65}, "direct_multiphonon_cross_section_at_300_K_cm²": {"HSE06": 1.8e-16, "DD-r²SCAN": 5.1e-16, "HISS": 4.2e-17, "r²SCAN": 5.9e-17}, "its_range_among_the_hybrids_in_decades": 1.1, "in_HSE06": {"coupling_eV_per_u½Å": 0.011, "coupling_taken_at": "Al_Si–N_Si(-1)", "Sommerfeld_factor_at_300_K": 1.0, "coefficient_at_300_K_cm³_per_s": 3.8e-09, "cross_section_cm²": {"150 K": 6.4e-18, "450 K": 5.4e-16}, "its_activation_energy_near_300_K_eV": 0.09}}, "hole_capture": {"reaction": "Al_Si–N_Si(-1) + h⁺ → Al_Si–N_Si(0)", "centre": "attractive", "energy_released_eV": {"HSE06": 1.08, "DD-r²SCAN": 0.93, "HISS": 1.18, "r²SCAN": 0.73}, "barrier_on_the_curves_eV": {"HSE06": "not found, as the level stops moving", "DD-r²SCAN": "not found, as the level stops moving", "HISS": "not found, as the level stops moving", "r²SCAN": "not found, as the level stops moving"}, "emitted_light_eV": {"HSE06": 0.32, "DD-r²SCAN": 0.25, "HISS": 0.4, "r²SCAN": 0.12}, "its_width_at_0_K_eV": {"HSE06": 0.11, "DD-r²SCAN": 0.1, "HISS": 0.09, "r²SCAN": 0.08}, "no_cross_section": "The curves give none."}, "agreement_between_methods": {"the_level_lies": {"in the gap's upper half": "HSE06, DD-r²SCAN, HISS and r²SCAN"}, "the_electron's_capture_is": {"not inverted": "HSE06, DD-r²SCAN, HISS and r²SCAN"}, "the_hole's_capture_is": {"inverted": "HSE06, DD-r²SCAN, HISS and r²SCAN"}, "range_of_λ_among_the_hybrids_as_percent_of_its_mean": 26}, "atoms_in_HSE06": {"orbital_that_takes_the_carrier": "By Löwdin's projections at x = 0.4 and one k-point, which can make like atoms differ, it has 31% on Si1 (mostly p) and 14% on N1 (mostly s), and 13% on the half of the atoms that is furthest from the defect.", "bonds_and_near_distances_that_change_most_Å_from_0_to_-1": ["Si1–N1 1.958 → 3.035", "N1–Al1 2.123 → 1.944", "Si3–N1 1.959 → 1.791", "Si2–N1 1.958 → 1.791", "Si8–Si1 2.423 → 2.330", "Si7–Si1 2.423 → 2.330"], "columns": "atom | place at x = 0, in Å from the defect's middle | move to x = 1, in Å | moments at x = 0 and 1, in μB", "nearest_atoms": ["N1 | -0.61 -0.61 -0.61 | -0.36 0.32 0.32 | 0.00 0.08", "Al1 | 0.61 0.61 0.61 | -0.13 0.00 0.00 | 0.00 0.02", "Si1 | 0.60 -1.70 -1.70 | 0.35 -0.26 -0.26 | 0.00 0.46", "Si2 | -1.70 -1.70 0.60 | -0.10 0.13 0.06 | 0.00 0.01", "Si3 | -1.70 0.60 -1.70 | -0.10 0.06 0.13 | 0.00 0.01", "Si4 | 2.15 2.15 -0.56 | -0.04 -0.04 0.01 | 0.00 0.00", "Si5 | 2.15 -0.56 2.15 | -0.04 0.01 -0.04 | 0.00 0.00", "Si6 | -0.56 2.15 2.15 | 0.00 0.04 0.04 | 0.00 0.00", "Si7 | 2.12 -0.49 -3.15 | 0.13 -0.04 -0.11 | 0.00 0.05", "Si8 | 2.12 -3.15 -0.49 | 0.13 -0.11 -0.04 | 0.00 0.05"]}, "curves_in_HSE06": {"columns": "x | Q in u½Å | the cell's energy in eV above its own minimum, of Al_Si–N_Si(0) | of Al_Si–N_Si(-1). Brackets mark a point that the curve leaves out, as one charge's electrons are changing their state there or before it, and a dash one that wasn't obtained.", "points": ["-0.47 | -2.15 | 2.696 | 2.806", "-0.39 | -1.76 | 1.461 | 1.584", "-0.28 | -1.29 | 0.607 | 0.745", "-0.26 | -1.16 | 0.462 | 0.603", "0.00 | 0.00 | 0.000 | 0.144", "0.20 | 0.91 | 0.106 | 0.183", "0.40 | 1.82 | 0.292 | 0.190", "0.60 | 2.73 | 0.470 | 0.114", "0.80 | 3.64 | 0.621 | 0.033", "1.00 | 4.55 | 0.753 | 0.000", "1.42 | 6.47 | 1.048 | 0.182", "1.76 | 8.00 | 1.431 | 0.605", "2.15 | 9.78 | 2.137 | 1.384", "2.59 | 11.78 | (3.282) | 2.582"]}, "host_crystal": {"primitive_cell_Å": ["0.0000 2.7221 -2.7221", "-2.7221 -2.7221 0.0000", "0.0000 2.7221 2.7221"], "supercell_matrix": [[-3, -6, -3], [-3, 0, 3], [-3, 0, -3]], "nearest_image_Å": 16.3, "means_over_directions_in_HSE06": {"optical_permittivity": 11.22, "static_permittivity": 11.2}, "masses_of_one_band_and_valley_in_HSE06": {"electron": {"density_of_states": 0.32, "harmonic_mean": 0.26}, "hole": {"density_of_states": 0.57, "harmonic_mean": 0.22}}}, "notes_on_the_results": {"notes_with_values_in_HSE06_unless_they_name_another_method": ["In HSE06, DD-r²SCAN, HISS and r²SCAN the level stops moving along the line before it reaches the valence band. An excited state, which an extended curve may follow, or other motions could still take it there, so this doesn't show that holes are captured slowly.", "In DD-r²SCAN the curves leave out one or more points at or between the minima, from where the energy or slope breaks from their trend, so barriers beyond that are less sure.", "In HISS an atom moves by over 0.6 Å, so one straight vibration describes the change only roughly."]}, "run_times": ["HSE06 relaxation and search for lower electronic states in our DFT code, 3 runs (216 atoms): 40 to 55 s each on one H100.", "HSE06 in our DFT code: both charges' relaxations, the points of both curves, and the searches for lower electronic states (216 atoms): 633 s on one H100.", "HSE06 relaxation of the perfect supercell, and band edges in the primitive cell, in our DFT code (216 atoms): 28 s on one H200.", "HSE06 electron–phonon couplings with the band edges in our DFT code (216 atoms): 555 s on one H100.", "DD-r²SCAN in our DFT code: both charges' relaxations, the points of both curves, and the searches for lower electronic states (216 atoms): 748 s on one H100.", "DD-r²SCAN relaxation of the perfect supercell, and band edges in the primitive cell, in our DFT code (216 atoms): 21 s on one H200.", "HISS in our DFT code: both charges' relaxations, the points of both curves, and the searches for lower electronic states (216 atoms): 702 s on one H100.", "HISS relaxation of the perfect supercell, and band edges in the primitive cell, in our DFT code (216 atoms): 29 s on one H200.", "r²SCAN in our DFT code: both charges' relaxations, the points of both curves, and the searches for lower electronic states (216 atoms): 4,209 s on 32 vCPUs (Intel Xeon 6975P-C).", "r²SCAN relaxation of the perfect supercell, and band edges in the primitive cell, in our DFT code (216 atoms): 48 s on 32 vCPUs (AMD EPYC)."]}